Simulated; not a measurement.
{"series": "The ions of CrO2(OH)ₙ, in the gas", "what_changes": "the number of OH ligands, n", "about": "These values are gathered from the members' own records, and the series may have further members that aren't given here. A pair of members is compared in the methods that have both. The methods disagree on it if two put it in opposite orders, each by more than any stated margin, and it's otherwise too close to tell if one is within that margin. Signs are counted likewise. A percentage is null where the mean size is within the margin. Agreement between methods doesn't show that they're right.", "quantities": [{"quantity": "the vertical ionisation energy, in eV", "methods_and_checks": ["Single points in PySCF, in a triple-zeta basis with diffuse functions (quadruple zeta for CCSD(T)), on ωB97X-D3(BJ) structures, with a shared spin–orbit shift and, unless the value is vertical, zero-point energy. A member may never have been made. The check that follows covers only the members that are marked as within it. On 24 measured vertical ionisation energies of transition metals' compounds (d⁰ and d¹⁰ halides and oxides, metallocenes and two carbonyls), ωB97M-V is off by a mean of 0.22 eV (2.3%), which passes the limit of 5% that was set beforehand, as do its trends."], "members": [{"member": "CrO2", "note": "The double hybrid lies 1.39 eV outside the other functionals' range for this value. Either side may be wrong, as where one determinant describes a species badly. In ωB97M-V, CrO2⁺ at the neutral's structure is a mixture of spins (⟨S²⟩ is 1.45, against 0.75 for a pure doublet), and no energy is corrected for that. Its own record has more doubts.", "ωB97M-V": 10.3, "PBE0-D3(BJ)": 10.27, "r²SCAN-D4": 10.01, "B2GP-PLYP-D3(BJ)": 11.69, "CCSD(T)": 10.38}, {"member": "CrO2(OH)", "note": "ωB97M-V is 0.75 eV from CCSD(T) for this value, so the main value is unsure. CCSD(T) is unsure, since its triples move it by 0.99 eV for this value. Its own record has more doubts.", "ωB97M-V": 10.79, "PBE0-D3(BJ)": 10.73, "r²SCAN-D4": 10.28, "B2GP-PLYP-D3(BJ)": 7.26, "CCSD(T)": 10.05}, {"member": "CrO2(OH)2", "note": "The double hybrid lies 1.81 eV outside the other functionals' range for this value. Either side may be wrong, as where one determinant describes a species badly. In the reference determinant of CCSD(T), CrO2(OH)2⁺ at the neutral's structure is a mixture of spins (⟨S²⟩ is 1.08, against 0.75 for a pure doublet), which makes CCSD(T) and B2GP-PLYP-D3(BJ) less sure.", "ωB97M-V": 11.8, "PBE0-D3(BJ)": 11.61, "r²SCAN-D4": 11.45, "B2GP-PLYP-D3(BJ)": 13.61, "CCSD(T)": 12.07}], "agreement": {"margin": 0.05, "all methods": {"on_each_member's_sign": {"agree": 3, "disagree": 0}, "on_each_pair's_order": {"agree": 2, "disagree": 1}}, "PBE0-D3(BJ) against ωB97M-V": {"on_each_member's_sign": {"agree": 3, "disagree": 0}, "on_each_pair's_order": {"agree": 3, "disagree": 0}, "mean_difference": -0.0933, "mean_absolute_difference_as_percent_of_the_mean_size": 0.9, "mean_absolute_difference_in_changes_between_members_as_percent_of_their_mean_size": 10.7}, "r²SCAN-D4 against ωB97M-V": {"on_each_member's_sign": {"agree": 3, "disagree": 0}, "on_each_pair's_order": {"agree": 3, "disagree": 0}, "mean_difference": -0.383, "mean_absolute_difference_as_percent_of_the_mean_size": 3.5, "mean_absolute_difference_in_changes_between_members_as_percent_of_their_mean_size": 14.7}, "B2GP-PLYP-D3(BJ) against ωB97M-V": {"on_each_member's_sign": {"agree": 3, "disagree": 0}, "on_each_pair's_order": {"agree": 2, "disagree": 1}, "mean_difference": -0.11, "mean_absolute_difference_as_percent_of_the_mean_size": 20.5, "mean_absolute_difference_in_changes_between_members_as_percent_of_their_mean_size": 356.0}, "CCSD(T) against ωB97M-V": {"on_each_member's_sign": {"agree": 3, "disagree": 0}, "on_each_pair's_order": {"agree": 2, "disagree": 1}, "mean_difference": -0.13, "mean_absolute_difference_as_percent_of_the_mean_size": 3.3, "mean_absolute_difference_in_changes_between_members_as_percent_of_their_mean_size": 67.3}}}, {"quantity": "the adiabatic ionisation energy, in eV", "methods_and_checks": ["Single points in PySCF, in a triple-zeta basis with diffuse functions (quadruple zeta for CCSD(T)), on ωB97X-D3(BJ) structures, with a shared spin–orbit shift and, unless the value is vertical, zero-point energy. A member may never have been made. Each ion has the lowest form that any start reached. Other isomers weren't searched for, and may lie lower. The check that follows covers only the members that are marked as within it. On 23 measured adiabatic ionisation energies of transition metals' compounds (small oxides, carbonyls, Cp compounds and three monofluorides), ωB97M-V is off by a mean of 0.22 eV (2.9%), which passes the limit of 5% that was set beforehand, as do its trends."], "members": [{"member": "CrO2", "note": "It's within the check. ωB97M-V is 0.49 eV from CCSD(T) for this value, so the main value is unsure. CCSD(T) is unsure, since its triples move it by 0.64 eV for this value. Its own record has more doubts.", "ωB97M-V": 9.87, "PBE0-D3(BJ)": 9.9, "r²SCAN-D4": 9.5, "B2GP-PLYP-D3(BJ)": 8.68, "CCSD(T)": 9.38}, {"member": "CrO2(OH)", "note": "ωB97M-V is 0.60 eV from CCSD(T) for this value, so the main value is unsure. CCSD(T) is unsure, since its triples move it by 0.83 eV for this value. Its own record has more doubts.", "ωB97M-V": 10.44, "PBE0-D3(BJ)": 10.36, "r²SCAN-D4": 9.99, "B2GP-PLYP-D3(BJ)": 7.15, "CCSD(T)": 9.84}, {"member": "CrO2(OH)2", "note": "The double hybrid lies 1.88 eV outside the other functionals' range for this value. Either side may be wrong, as where one determinant describes a species badly. In the reference determinant of CCSD(T), CrO2(OH)2⁺ is a mixture of spins (⟨S²⟩ is 1.10, against 0.75 for a pure doublet), which makes CCSD(T) and B2GP-PLYP-D3(BJ) less sure.", "ωB97M-V": 11.1, "PBE0-D3(BJ)": 10.97, "r²SCAN-D4": 10.88, "B2GP-PLYP-D3(BJ)": 12.99, "CCSD(T)": 11.44}], "agreement": {"margin": 0.05, "all methods": {"on_each_member's_sign": {"agree": 3, "disagree": 0}, "on_each_pair's_order": {"agree": 2, "disagree": 1}}, "PBE0-D3(BJ) against ωB97M-V": {"on_each_member's_sign": {"agree": 3, "disagree": 0}, "on_each_pair's_order": {"agree": 3, "disagree": 0}, "mean_difference": -0.06, "mean_absolute_difference_as_percent_of_the_mean_size": 0.8, "mean_absolute_difference_in_changes_between_members_as_percent_of_their_mean_size": 13.0}, "r²SCAN-D4 against ωB97M-V": {"on_each_member's_sign": {"agree": 3, "disagree": 0}, "on_each_pair's_order": {"agree": 3, "disagree": 0}, "mean_difference": -0.347, "mean_absolute_difference_as_percent_of_the_mean_size": 3.3, "mean_absolute_difference_in_changes_between_members_as_percent_of_their_mean_size": 18.7}, "B2GP-PLYP-D3(BJ) against ωB97M-V": {"on_each_member's_sign": {"agree": 3, "disagree": 0}, "on_each_pair's_order": {"agree": 2, "disagree": 1}, "mean_difference": -0.863, "mean_absolute_difference_as_percent_of_the_mean_size": 20.3, "mean_absolute_difference_in_changes_between_members_as_percent_of_their_mean_size": 421.1}, "CCSD(T) against ωB97M-V": {"on_each_member's_sign": {"agree": 3, "disagree": 0}, "on_each_pair's_order": {"agree": 3, "disagree": 0}, "mean_difference": -0.25, "mean_absolute_difference_as_percent_of_the_mean_size": 4.6, "mean_absolute_difference_in_changes_between_members_as_percent_of_their_mean_size": 76.4}}}, {"quantity": "the adiabatic electron affinity, in eV", "methods_and_checks": ["Single points in PySCF, in a triple-zeta basis with diffuse functions (quadruple zeta for CCSD(T)), on ωB97X-D3(BJ) structures, with a shared spin–orbit shift and, unless the value is vertical, zero-point energy. A member may never have been made. Each ion has the lowest form that any start reached. Other isomers weren't searched for, and may lie lower. The check that follows covers only the members that are marked as within it. On 36 measured adiabatic electron affinities of transition metals' compounds (mostly oxides and carbonyls, with only two halides), ωB97M-V is off by a mean of 0.20 eV (9.8%), which passes the limit of 12% that was set beforehand, as do its trends."], "members": [{"member": "CrO2", "note": "It's within the check. In the reference determinant of B2GP-PLYP-D3(BJ), CrO2 is a mixture of spins (⟨S²⟩ is 2.19, against 2.00 for a pure triplet), which makes B2GP-PLYP-D3(BJ) less sure.", "ωB97M-V": 2.5, "PBE0-D3(BJ)": 2.51, "r²SCAN-D4": 2.51, "B2GP-PLYP-D3(BJ)": 2.19, "CCSD(T)": 2.44}, {"member": "CrO2(OH)", "note": "The double hybrid lies 1.09 eV outside the other functionals' range for this value. Either side may be wrong, as where one determinant describes a species badly. In B2GP-PLYP-D3(BJ) the adiabatic affinity is above the vertical detachment energy, by up to 1.69 eV in electronic energy, which a method's own lowest structures and states couldn't give. These are single points on ωB97X-D3(BJ)'s, so at least one of the two values is poor there. Its own record has more doubts.", "ωB97M-V": 2.79, "PBE0-D3(BJ)": 2.68, "r²SCAN-D4": 2.29, "B2GP-PLYP-D3(BJ)": 3.88, "CCSD(T)": 2.53}, {"member": "CrO2(OH)2", "note": "ωB97M-V is 0.50 eV from CCSD(T) for this value, so the main value is unsure. CCSD(T) is unsure, since its triples move it by 0.77 eV for this value. Its own record has more doubts.", "ωB97M-V": 2.99, "PBE0-D3(BJ)": 2.79, "r²SCAN-D4": 2.33, "B2GP-PLYP-D3(BJ)": 1.32, "CCSD(T)": 2.48}], "agreement": {"margin": 0.05, "all methods": {"on_each_member's_sign": {"agree": 3, "disagree": 0}, "on_each_pair's_order": {"agree": 0, "disagree": 3}}, "PBE0-D3(BJ) against ωB97M-V": {"on_each_member's_sign": {"agree": 3, "disagree": 0}, "on_each_pair's_order": {"agree": 3, "disagree": 0}, "mean_difference": -0.1, "mean_absolute_difference_as_percent_of_the_mean_size": 3.9, "mean_absolute_difference_in_changes_between_members_as_percent_of_their_mean_size": 42.9}, "r²SCAN-D4 against ωB97M-V": {"on_each_member's_sign": {"agree": 3, "disagree": 0}, "on_each_pair's_order": {"agree": 0, "disagree": 2, "too_close_to_tell": 1}, "mean_difference": -0.383, "mean_absolute_difference_as_percent_of_the_mean_size": 14.1, "mean_absolute_difference_in_changes_between_members_as_percent_of_their_mean_size": 136.7}, "B2GP-PLYP-D3(BJ) against ωB97M-V": {"on_each_member's_sign": {"agree": 3, "disagree": 0}, "on_each_pair's_order": {"agree": 1, "disagree": 2}, "mean_difference": -0.297, "mean_absolute_difference_as_percent_of_the_mean_size": 37.1, "mean_absolute_difference_in_changes_between_members_as_percent_of_their_mean_size": 563.3}, "CCSD(T) against ωB97M-V": {"on_each_member's_sign": {"agree": 3, "disagree": 0}, "on_each_pair's_order": {"agree": 1, "disagree": 0, "too_close_to_tell": 2}, "mean_difference": -0.277, "mean_absolute_difference_as_percent_of_the_mean_size": 10.0, "mean_absolute_difference_in_changes_between_members_as_percent_of_their_mean_size": 91.8}}}, {"quantity": "the peak of the total cross section for ionisation by electrons, in Å²", "methods_and_checks": ["The binary-encounter-Bethe (BEB) model, on PySCF's Hartree–Fock orbitals with its threshold moved to DFT's ionisation energy, or on G₀W₀'s levels from ωB97X-D3(BJ). Both have core potentials beyond Ne. On 1 measured peak cross section of a transition metal's compound, BEB on Hartree–Fock's levels is off by 0.30 Å² (2.0%), but that is too few to judge."], "members": [{"member": "CrO2", "note": "In the reference determinant of B2GP-PLYP-D3(BJ), CrO2 is a mixture of spins (⟨S²⟩ is 2.19, against 2.00 for a pure triplet), which makes B2GP-PLYP-D3(BJ) less sure.", "BEB on Hartree–Fock's levels": 5.76, "BEB on G₀W₀'s levels": 7.15}, {"member": "CrO2(OH)", "note": "In the reference determinant of CCSD(T), CrO2(OH) is a mixture of spins (⟨S²⟩ is 1.05, against 0.75 for a pure doublet), which makes CCSD(T) and B2GP-PLYP-D3(BJ) less sure.", "BEB on Hartree–Fock's levels": 6.99, "BEB on G₀W₀'s levels": 8.36}, {"member": "CrO2(OH)2", "BEB on Hartree–Fock's levels": 8.49, "BEB on G₀W₀'s levels": 10.3}], "agreement": {"BEB on G₀W₀'s levels against BEB on Hartree–Fock's levels": {"on_each_member's_sign": {"agree": 3, "disagree": 0}, "on_each_pair's_order": {"agree": 3, "disagree": 0}, "mean_difference": 1.52, "mean_absolute_difference_as_percent_of_the_mean_size": 21.5, "mean_absolute_difference_in_changes_between_members_as_percent_of_their_mean_size": 16.1}}}, {"quantity": "the mean static electronic polarisability, in Å³", "methods_and_checks": ["ωB97M-V without its VV10 term, in PySCF, with all electrons in x2c-TZVPPall and diffuse functions. The polarisability is the electronic part alone, from the dipole in small static fields. The check that follows covers only the members that are marked as within it. On 16 measured polarisabilities (of hydrides, halides, three metallocenes and OsO4), ωB97M-V is off by a mean of 0.31 Å³ (3.6%), which passes the limit of 6% that was set beforehand, as do its trends."], "members": [{"member": "CrO2", "note": "In the reference determinant of B2GP-PLYP-D3(BJ), CrO2 is a mixture of spins (⟨S²⟩ is 2.19, against 2.00 for a pure triplet), which makes B2GP-PLYP-D3(BJ) less sure.", "ωB97M-V": 5.49}, {"member": "CrO2(OH)", "note": "In the reference determinant of CCSD(T), CrO2(OH) is a mixture of spins (⟨S²⟩ is 1.05, against 0.75 for a pure doublet), which makes CCSD(T) and B2GP-PLYP-D3(BJ) less sure.", "ωB97M-V": 6.22}, {"member": "CrO2(OH)2", "ωB97M-V": 7.25}]}]}